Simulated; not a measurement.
{"formula": "MoIr2Ge3", "space_group": "Pmc2_1", "property": "electric field gradients and quadrupole couplings", "method": {"name": "r²SCAN", "program": "dft", "known_error": "These runs use's own PAW data, which differ from the ground state's."}, "notes": ["The gradients are for atoms at rest. Vzz is the tensor's principal value of largest size. A coupling is the size of eQVzz/h, for the isotope's tabulated quadrupole moment Q (Stone, IAEA, INDC(NDS)-0833, 2021). A site's number counts its element's sites in the structure's order.", "Spin–orbit coupling is left out, which can move the gradients at and beside Ir. In our tests it moved some heavy elements' by next to nothing, and Bi's in Bi₂Se₃ by over half."], "caution": "Some of these results are doubtful; see the notes after them.", "values": {"sites": {"Mo": {"Vzz_1e21_V_per_m2": -2.4, "asymmetry": 0.07, "isotope": "95Mo", "quadrupole_coupling_size_MHz": 1.28, "highest_NQR_line_MHz": 0.382}, "Ir1": {"Vzz_1e21_V_per_m2": 9.64, "asymmetry": 0.56, "Vzz_axis": "along a", "isotope": "191Ir", "quadrupole_coupling_size_MHz": 190, "highest_NQR_line_MHz": 99.9}, "Ir2": {"Vzz_1e21_V_per_m2": 18.8, "asymmetry": 0.58, "Vzz_axis": "along a", "isotope": "191Ir", "quadrupole_coupling_size_MHz": 370, "highest_NQR_line_MHz": 195}, "Ge1": {"Vzz_1e21_V_per_m2": 11.8, "asymmetry": 0.84, "isotope": "73Ge", "quadrupole_coupling_size_MHz": 55.8, "highest_NQR_line_MHz": 8.75}, "Ge2": {"Vzz_1e21_V_per_m2": -9.05, "asymmetry": 0.23, "isotope": "73Ge", "quadrupole_coupling_size_MHz": 42.9, "highest_NQR_line_MHz": 7.12}, "Ge3": {"Vzz_1e21_V_per_m2": -6.56, "asymmetry": 0.51, "isotope": "73Ge", "quadrupole_coupling_size_MHz": 31.1, "highest_NQR_line_MHz": 5.08}}}, "structure": {"cell": {"a": 3.61, "b": 9.414, "c": 5.537}, "sites": [["Mo", "2a", 0, 0.1, 0], ["Ir", "2a", 0, 0.2123, 0.4909], ["Ir", "2b", 0.5, 0.4736, 0.4934], ["Ge", "2a", 0, 0.3871, 0.8112], ["Ge", "2b", 0.5, 0.0706, 0.6673], ["Ge", "2b", 0.5, 0.2793, 0.184]], "relaxed_in": "r²SCAN", "starting_structure": "a calculated one from the Alexandria database"}, "ground_state": {"method": "r²SCAN", "program": "dft", "energy_above_hull_meV_per_atom": 99, "magnetic_order": "none"}, "notes_on_the_results": {"notes": ["By Löwdin's projections in the DFT code, Ir1's d orbitals hold 8.07 electrons, and dxy + dx²−y² − (dxz + dyz)/2 − dz² is −0.13, with z along the axis of Vzz; Ir2's d orbitals hold 8.06 electrons, and dxy + dx²−y² − (dxz + dyz)/2 − dz² is −0.07, with z along the axis of Vzz. These counts move charge from anions to cations, so they compare only between sites with like neighbours, and to about 0.03 electron. A positive imbalance makes Vzz more positive, but uneven p orbitals, which aren't counted, often outweigh it.", "The gradient at Ir1 and Ir2 is less sure than the known error says.", "At Mo, Ge1, Ge2 and Ge3, a coarser mesh of k-points may change the gradient by up to a quarter, or by 0.04 × 10²¹ V/m² where it is small.", "Where the asymmetry is near 1, Vzz's sign and axis say little."]}, "run_times": {"this_property": ["r²SCAN single point with electric field gradients (12 atoms, 1,040 k-points): 4.2 min on 4 vCPUs (Intel Xeon).", "r²SCAN single point with electric field gradients on a coarser k-mesh as a check (12 atoms, 504 k-points): 74 s on 4 vCPUs (Intel Xeon).", "r²SCAN single point (12 atoms, 504 k-points): 44 s on 16 vCPUs (Intel Xeon).", "Together these used 33 vCPU-minutes."]}}